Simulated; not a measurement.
{"fragment": "Si(CH3)3(OC(CH3)(CHC(CH3)(O)))", "formula": "SiC8H16O2", "face": "Co(0001)", "about": "Part of a network of reactions for the thermal atomic layer deposition of Co on itself. The slab was cut from the crystal at rev-vdW-DF2's lattice (a = 2.478, c = 4.003 Å), and is 6.0 Å thick, with its lowest 50% of atoms held. It's a magnet in rev-vdW-DF2, with up to 1.7 μB on an atom, and the learned potentials that proposed its structures take no spin. In rev-vdW-DF2's tests of this slab with Cl, CO and an adatom, a finer k-mesh than the energies' moved an energy of adsorption by up to 0.02 eV (1.2%), a wider cell (where the site was the same) by 0.01 eV (0.7%), and more held layers by 0.02 eV (0.9%), where the percentages are of those energies' mean size. r²SCAN+rVV10 makes the clean slab a stronger magnet than rev-vdW-DF2 does (1.80 μB an atom against 1.67), and can stand apart on it: counted from CH₄ and H₂, it puts a C atom 0.67 eV higher, against at most 0.13 on the pure metals without spin.", "method": "Plane-wave PAW DFT. rev-vdW-DF2 made the structures and vibrations, from starts that learned potentials proposed, and r²SCAN+rVV10, optB88-vdW and RPBE are single points on those structures. optB88-vdW is close kin to rev-vdW-DF2, so their agreement shows little, and RPBE has no dispersion, so it binds large fragments too weakly. A star marks what is adsorbed. Each fragment is alone in its cell on a clean face, where a film that grows is crowded and rough. Energies are electronic, with no zero-point energy unless they say so. The slab is Co100, with its lowest 50 atoms held, in a cell of 1.33 nm² by 25 Å, with a dipole correction. Its k-mesh is 2×2 shifted for structures and 2×2 shifted for energies, which are extrapolated from a Gaussian smearing of 0.2 eV. Each energy had a search for lower electronic states. rev-vdW-DF2's also tested for a magnet, and the other methods have spin only where it found one. Free molecules and solids were relaxed in rev-vdW-DF2 too, in cells and meshes of their own, and each method has one cutoff for them and the slab. Atoms count as bonded within 1.22 times the sum of their covalent radii plus 0.1 Å, and hollows of different stacking aren't told apart. Wavenumbers are with the slab held still, so by the reduced mass the stretch of a bond to one of its atoms is too low, by up to about half where that atom is much the lighter.", "search": "The learned potential PET-MAD relaxed 112 starts, which were made by bringing the free molecule down onto the face, so a form that lies behind a barrier isn't among them. It then tried 96 changes to the lowest. Another learned potential relaxed 144 more starts. DFT relaxed 4 of the proposed structures.", "known_errors": ["Against 9 binding energies of H, O and small molecules on Ru, Rh and Ir, derived from measurements, the mean absolute error was 0.33 eV (29% of the mean size) in rev-vdW-DF2, 0.49 (43%) in r²SCAN+rVV10, 0.33 (29%) in optB88-vdW and 0.29 (25%) in RPBE. In rev-vdW-DF2, all of them were too strong. RPBE's error is mostly that of NH₃ and two alkanes, which it binds too weakly or not at all. In rev-vdW-DF2, 7 differences between them of over 0.2 eV (0.61 on average) were 25% off, and 100% had the right sign. So rev-vdW-DF2 missed our pass mark (0.2 eV and 25%, with differences under 50% off and 85% right in sign). Trends between faces are barely tested. No measured case had a halogen, a precursor or a large ligand, or was on Mo or a compound.", "A random 75 early fragments were searched again, about three times as hard and from another seed. In rev-vdW-DF2 that found a state over 0.1 eV lower (3% of a mean formation energy) in 6 of them, by at most 0.8 eV. The larger ones among them had had about 50 to 65 starts on PET-MAD, where later ones have 112."], "first_starts_that_became_something_else_on_PET-MAD": {"cyclo[C(CH3)CHC(CH3)OSi(CH3)3O]*": 6, "Si(CH3)3(OC(CH3)(CHC(CH2)(O)))* + H*": 3, "Si(CH3)3(OC(CH2)(CHC(CH2)(O)))* + 2 H*": 1, "Si(CH3)3(OC(CH2)(CHC(CH3)(O)))* + H*": 1}, "adsorption_energy_eV": {"reaction": "Si(CH3)3(OC(CH3)(CHC(CH3)(O)))(g) → Si(CH3)3(OC(CH3)(CHC(CH3)(O)))*", "rev-vdW-DF2": -1.94, "r²SCAN+rVV10": -2.29, "optB88-vdW": -1.98, "RPBE": 0.74, "range": "3.03 eV, 174% of their mean size (0.35 eV without RPBE)", "signs": "differ, but only by RPBE's"}, "formation_energy_eV": {"reaction": "8 CH4(g) + 2 H2O(g) + SiH4(g) → Si(CH3)3(OC(CH3)(CHC(CH3)(O)))* + 12 H2(g)", "rev-vdW-DF2": 3.77, "r²SCAN+rVV10": 4.16, "optB88-vdW": 3.55, "RPBE": 7.82, "range": "4.27 eV, 88% of their mean size (0.61 eV without RPBE)", "signs": "agree"}, "desorption": {"about": "Whole, by detailed balance with an ideal gas, assuming that every collision sticks with no barrier, on 15 sites a nm². It may react sooner. The adsorbate's atoms vibrate harmonically on a rigid slab, with imaginary modes and those under 50 cm⁻¹ raised to that, which understates the entropy of what is loosely bound.", "°C": [200, 300, 400], "rev-vdW-DF2_zero_point_change_on_adsorbing_eV": -0.03, "free_energy_of_adsorption_at_10_Pa_eV": {"rev-vdW-DF2": [-0.32, 0.02, 0.36], "r²SCAN+rVV10": [-0.68, -0.33, 0.01], "optB88-vdW": [-0.37, -0.03, 0.31]}, "log10_rate_constant_per_s": {"rev-vdW-DF2": [0.3, 3.9, 6.4], "r²SCAN+rVV10": [-3.4, 0.8, 3.8], "optB88-vdW": [-0.2, 3.5, 6.0], "range": [3.7, 3.1, 2.6]}, "unbound_at_this_structure_or_too_weakly_bound_for_a_rate_in": ["RPBE"]}, "in_rev-vdW-DF2": {"bonded": "C to 1 Co (×2); O to 2 Co; C to 2 Co; O to 1 Co", "bonds_to_the_slab_Å": {"C5–Co(s)": [2.02], "O6–Co(s)": [2.02, 2.05], "C7–Co(s)": [2.21, 2.31], "C9–Co(s)": [1.97], "O14–Co(s)": [2.21]}, "own_bonds_Å": {"C1–C5": 1.51, "C5–O6": 1.36, "C5–C7": 1.46, "C7–C9": 1.46, "C9–C10": 1.51, "C9–O14": 1.43, "O14–Si15": 1.72, "Si15–C16": 1.86, "Si15–C20": 1.87, "Si15–C24": 1.87}, "bader_charge_e": -0.77, "bader_charges_e": {"C1": 0.02, "C5": 0.47, "O6": -1.06, "C7": -0.16, "C9": 0.35, "C10": 0.02, "O14": -1.32, "Si15": 2.89, "C16": -0.76, "C20": -0.74, "C24": -0.72}, "work_function_eV": {"clean": 5.22, "with_it": 4.01}, "d_band_centre_of_the_bonded_atoms_when_clean_eV": -1.39, "moment_of_the_cell_μB": {"clean": 165.6, "with_it": 164.07}, "largest_move_of_a_slab_atom_Å": 0.11, "wavenumbers_cm-1": "48 51 63 92 113 115 119 136 148 155 174 185 206 209 215 223 238 242 262 272 294 307 362 376 439 484 550 571 620 638 666 675 680 742 749 792 820 829 839 842 889 926 979 993 1009 1052 1149 1183 1226 1231 1242 1248 1345 1350 1362 1385 1389 1398 1401 1404 1407 1412 1417 1424 1426 2891 2893 2904 2932 2945 2947 2965 2968 2990 2998 2998 3000 3013 3017 3022 3032", "poses_and_their_eV_above_it_on_the_structures_mesh": [["C to 1 Co (×2); O to 2 Co; C to 2 Co; O to 1 Co", 0.0], ["C to 1 Co (×2); O to 2 Co; C to 2 Co; O to 1 Co", 0.16]], "structure_Å": "C1 0.00 0.00 2.93; H2 0.92 -0.60 2.99; H3 -0.83 -0.65 2.61; H4 -0.24 0.38 3.94; C5 0.16 1.16 1.97; O6 -0.99 1.81 1.65; C7 1.43 1.88 1.96; H8 2.25 1.30 2.38; C9 1.68 3.32 2.00; C10 2.88 3.79 2.80; H11 3.75 3.13 2.62; H12 3.17 4.82 2.51; H13 2.67 3.78 3.88; O14 0.57 4.21 2.11; Si15 -0.14 4.78 3.58; C16 -1.93 5.11 3.19; H17 -2.06 5.91 2.44; H18 -2.45 5.45 4.11; H19 -2.44 4.21 2.83; C20 0.75 6.34 4.08; H21 0.22 6.82 4.92; H22 1.79 6.16 4.38; H23 0.76 7.05 3.24; C24 -0.04 3.41 4.85; H25 0.97 3.03 5.04; H26 -0.44 3.79 5.81; H27 -0.68 2.56 4.54; Co(s) 0.72 0.76 0.07; Co(s) -1.86 0.80 0.09; Co(s) -0.68 2.98 0.02; Co(s) 1.94 2.93 0.09; Co(s) 0.63 5.08 0.08"}, "run_times": ["a search for a fragment's poses with the learned potential PET-MAD (127 atoms): 2,204 s on 16 vCPUs (AMD EPYC).", "relaxations with a learned potential, and not DFT (127 atoms): 39 s on one shared H100.", "rev-vdW-DF2 relaxation of a slab, 5 runs (100 to 127 atoms): 225 to 4,022 s each on 16 vCPUs (AMD EPYC, Intel Xeon).", "rev-vdW-DF2 single point on a slab, with a search for lower electronic states, 3 runs (100 to 127 atoms): 442 to 685 s each on 16 vCPUs (Intel Xeon).", "r²SCAN+rVV10 single point on a slab, with a search for lower electronic states, 2 runs (100 to 127 atoms): 836 to 930 s each on 16 vCPUs (Intel Xeon).", "optB88-vdW single point on a slab, with a search for lower electronic states, 2 runs (100 to 127 atoms): 289 to 525 s each on 16 vCPUs (AMD EPYC).", "RPBE single point on a slab, with a search for lower electronic states, 2 runs (100 to 127 atoms): 297 to 360 s each on 16 vCPUs (AMD EPYC).", "rev-vdW-DF2 force constants of an adsorbate by finite differences in the DFT code, 5 runs (127 atoms): 1,594 to 7,770 s each on 16 vCPUs (AMD EPYC, Intel Xeon)."]}